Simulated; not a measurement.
{"material": "amorphous Al₂O₃", "defect": "Sn in place of Al", "method": "These results are calculated by density functional theory, in the hybrid HSE06 unless a key names another functional. The film is modelled by 6 periodic cells, with no surface, which were chosen from 8 for a low energy and a wide gap. First the learned potential PET-MAD-S 1.6 quenched them from the melt at about 60 K/ps, with springs to keep hot anions from pairing. r²SCAN then aged each by keeping whichever of over 100 local disturbances lowered it, and r²SCAN+rVV10 relaxed it to zero stress. Plain r²SCAN then relaxed its atoms once more. Each site is a random Al atom of a cell. The film only relaxes about the defect, and isn't melted or annealed with it, so an impurity that was there during growth may be bonded otherwise. Our plane-wave PAW DFT code relaxed each charge at fixed volume and spin, first in r²SCAN (500 eV) from distorted starts and from the neighbouring charges' structures, and then in HSE06 (450 eV) from the best of those, at the k-point (¼, ¼, ¼), with Γ too for the band edges. Spin–orbit coupling and zero-point motion are left out. Charged cells have Kumagai and Oba's correction, and vertical levels that of Gake et al., both in our own code, with the film's dielectric constants from perturbation theory in r²SCAN, at Γ in one to three of its cells.", "known_error": "In our tests, mostly on vacancies, H and main-group guests in oxides and nitrides, a site's thermodynamic level in HSE06 moved by 0.05 eV in VASP at the same structures (root mean square), by 0.2 in a cell four times as large, and by 0.2 with 60% more starts, which moved a mean of six sites by 0.1. Most hardly moved, and a few by 1 eV or more. Those starts moved HSE06's vertical levels by 0.4 eV, and formation energies in both HSE06 and r²SCAN by 0.2, apart from two sites in Si₃N₄. Where we compared them, HSE06's gaps of such cells lay from about 1.5 eV under measured ones (SiO₂ and AlN) to about 1 over (Nb₂O₅), so whether a level near an edge is in a real film's gap isn't settled.", "check_against_measurements": "In HSE06, eleven vertical levels in amorphous oxides were 0.9 eV from measured absorption, photoemission and detrapping energies (root mean square), which misses our bar of 0.6, though an absorption also has the attraction that these leave out. The error in a change was 1.2 eV, against 2.1 for predicting none. HSE06's thermodynamic levels in two silicate glasses failed against redox potentials in melts: under 80% of pairs were in order, and changes were worse than predicting none. A melt compensates each charge and these cells don't, and the errors follow the defect's charge, by about 1 eV for each unit.", "definitions": "A level is the Fermi level at which two relaxed charges are equal in energy, whatever barrier lies between them. A vertical level keeps the atoms of its first charge, and has no attraction between electron and hole. Each method's edges are its own highest filled and lowest empty levels of the same cell with nothing added. They can be tail states, and they and the film's own traps can lie on the miscoordinated atoms that a fast quench leaves. U is the level at which a charge gains an electron less that at which it loses one. It is given only at sites where every carrier is on or beside the defect, and the spin on the Sn changes in both steps with no bond between anions made or broken, so its mean needn't be the difference of the mean levels. A carrier counts as spread if under about half of it lies in a sphere of 15 atoms' volume. So small a cell can't hold a shallow, hydrogen-like state. A state with no unpaired electron is spin-restricted. Each method has its own state of each charge, which is the lowest that it found, except that one with a spread carrier has to be 0.7 eV lower to count, and one with a carrier trapped elsewhere 0.5 eV. Charges that weren't tried can be lower, as the film itself can trap further carriers. A bond is any contact within 0.45 Å of the covalent radii's sum that no third atom bridges at over 80°. Formation energies have the Fermi level at the method's own valence edge, and exchange atoms with grey Sn and fcc Al. They leave out what the glass itself gained, where undoing the defect shows a gain. If the Sn held all the change, its formal valence would be the charge plus 3. An atom's spin or share is that in its Voronoi cell.", "charges_tried": ["+1", "0", "−1"], "site": "2 of 6", "place_angstrom": [4.94, 3.39, 0.65], "bonds_of_the_Al_that_was_there_in_r2scan": "O at 1.72, O at 1.80, O at 1.83, O at 1.85 Å", "the_host_cells_atoms_by_number_of_bonds_in_r2scan": {"Al": {"4": 15, "5": 23, "6": 6}, "O": {"3": 53, "4": 13}}, "structure_before_relaxing_made_from_the_r2scan_host": {"lattice_angstrom": [[10.613, 0.201, -0.081], [0.205, 10.437, 0.081], [-0.082, 0.079, 10.507]], "positions_angstrom": {"Al1": [0.09, 1.56, 0.84], "Al2": [10.36, 4.73, 2.03], "Al3": [6.08, 9.12, 5.41], "Al4": [9.08, 7.19, 0.72], "Al5": [10.92, 10.19, 6.19], "Al6": [1.1, 4.56, 4.69], "Al7": [6.62, 8.23, 0.24], "Al8": [9.06, 8.56, 5.36], "Al9": [1.17, 6.33, 0.69], "Al10": [4.14, 3.89, 6.07], "Al11": [7.08, 5.2, 1.77], "Al12": [8.58, 2.74, 2.85], "Al13": [2.58, 0.48, 10.49], "Al14": [9.51, 4.34, 10.03], "Al15": [2.22, 7.5, 3.26], "Al16": [2.23, 0.08, 2.8], "Al17": [2.49, 2.92, 2.47], "Al18": [5.13, 1.25, 6.06], "Al19": [7.21, 7.86, 8.08], "Al20": [0.53, 5.56, 7.91], "Al21": [8.42, 10.6, 7.16], "Al22": [1.73, 3.21, 9.79], "Al23": [7.7, 0.56, 4.2], "Al24": [4.23, 6.46, 1.15], "Al25": [4.42, 6.78, 4.52], "Al26": [8.57, 10.39, 1.24], "Al27": [3.4, 0.84, 7.99], "Al28": [3.11, 9.39, 5.75], "Al29": [7.22, 7.48, 3.51], "Al30": [3.38, 5.25, 9.05], "Al31": [4.31, 8.61, 8.99], "Al32": [5.32, 0.55, 1.58], "Al33": [9.28, 2.84, 5.79], "Al34": [1.35, 7.0, 5.89], "Al35": [0.6, 8.96, 0.97], "Al36": [8.89, 1.88, 8.99], "Al37": [0.77, 8.59, 8.83], "Al38": [8.07, 4.79, 7.88], "Al39": [5.87, 0.5, 9.29], "Al40": [1.98, 2.05, 5.36], "Al41": [5.67, 2.74, 3.42], "Al42": [5.21, 6.2, 7.2], "Al43": [8.29, 5.3, 4.63], "O44": [8.32, 8.74, 7.01], "O45": [2.55, 9.13, 3.89], "O46": [5.61, 7.96, 4.1], "O47": [4.9, 7.86, 0.37], "O48": [7.68, 9.16, 4.2], "O49": [2.32, 1.61, 3.64], "O50": [1.3, 4.11, 2.92], "O51": [4.42, 4.56, 7.69], "O52": [2.65, 3.84, 5.13], "O53": [8.09, 3.51, 9.12], "O54": [4.93, 5.49, 5.53], "O55": [3.56, 0.18, 1.6], "O56": [6.92, 5.65, 3.52], "O57": [7.93, 7.68, 9.81], "O58": [6.89, 6.04, 7.9], "O59": [4.64, 10.19, 5.4], "O60": [0.76, 0.08, 1.77], "O61": [8.58, 7.0, 4.72], "O62": [9.1, 1.82, 7.19], "O63": [3.36, 1.94, 6.51], "O64": [9.35, 4.43, 3.54], "O65": [6.83, 9.94, 0.89], "O66": [7.57, 0.63, 8.7], "O67": [8.4, 4.39, 6.17], "O68": [5.33, 2.82, 5.15], "O69": [6.1, 9.01, 8.99], "O70": [10.71, 7.76, 10.08], "O71": [4.14, 6.87, 8.51], "O72": [3.13, 7.54, 5.64], "O73": [3.75, 6.57, 2.88], "O74": [10.49, 2.8, 9.6], "O75": [10.85, 8.54, 5.49], "O76": [1.85, 2.16, 0.93], "O77": [9.48, 8.92, 1.32], "O78": [8.15, 2.31, 4.53], "O79": [1.4, 6.33, 4.22], "O80": [1.78, 4.55, 8.55], "O81": [2.77, 6.14, 10.64], "O82": [0.5, 5.4, 6.19], "O83": [0.35, 2.83, 5.37], "O84": [1.73, 7.82, 1.67], "O85": [5.88, 7.9, 6.69], "O86": [1.59, 0.27, 5.76], "O87": [7.36, 7.29, 1.71], "O88": [10.36, 6.49, 1.81], "O89": [0.6, 4.6, 0.35], "O90": [8.48, 0.91, 2.59], "O91": [5.16, 1.19, 7.84], "O92": [9.6, 5.42, 8.55], "O93": [9.32, 0.88, 0.03], "O94": [9.36, 10.47, 5.44], "O95": [4.26, 3.12, 2.33], "O96": [1.21, 7.22, 7.77], "O97": [6.96, 3.41, 2.33], "O98": [9.81, 3.02, 1.61], "O99": [6.74, 0.37, 5.86], "O100": [2.28, 1.61, 9.1], "O101": [5.49, 5.13, 0.93], "O102": [5.94, 1.0, 3.18], "O103": [5.6, 1.76, 0.26], "O104": [8.56, 5.19, 0.74], "O105": [3.3, 9.5, 7.62], "O106": [3.5, 3.78, 10.14], "O107": [4.25, 10.33, 9.73], "O108": [1.6, 9.6, 10.1], "O109": [10.49, 9.99, 7.86], "Sn110": [4.94, 3.39, 0.65]}}, "gap_in_hse06_ev": 5.55, "gap_in_r2scan_ev": 4.45, "levels": [{"charges": "+1/0", "above_valence_edge_in_hse06_ev": 2.81, "below_conduction_edge_in_hse06_ev": 2.74, "above_valence_edge_in_r2scan_ev": 1.88}, {"charges": "0/−1", "above_valence_edge_in_hse06_ev": 2.96, "below_conduction_edge_in_hse06_ev": 2.59, "above_valence_edge_in_r2scan_ev": 2.16}], "vertical_levels": [{"from_charge": "+1", "to_charge": "0", "above_valence_edge_in_hse06_ev": 4.66, "below_conduction_edge_in_hse06_ev": 0.89}, {"from_charge": "0", "to_charge": "+1", "above_valence_edge_in_hse06_ev": 1.09, "below_conduction_edge_in_hse06_ev": 4.46}, {"from_charge": "0", "to_charge": "−1", "above_valence_edge_in_hse06_ev": 4.64, "below_conduction_edge_in_hse06_ev": 0.91}, {"from_charge": "−1", "to_charge": "0", "above_valence_edge_in_hse06_ev": 1.37, "below_conduction_edge_in_hse06_ev": 4.18}], "u_by_charge_in_hse06_ev": {"0": 0.15}, "states_in_hse06": [{"charge": "+1", "unpaired_electrons": 0, "lowest_of_the_charges_tried_at_fermi_levels": "below 2.81 eV", "formation_energy_in_r2scan_ev": 3.11, "correction_included_in_hse06_ev": 0.42, "bonds_of_the_added_Sn": "O at 1.92, O at 1.95, O at 1.99, O at 2.03, O at 2.31 Å", "unpaired_electrons_tried_in_either_method": [0], "starts": {"HSE06": 1, "r²SCAN": 7}, "largest_force_ev_per_angstrom": 0.01, "relaxed_positions_of_atoms_that_moved_over_0.15_angstrom": {"Al11": [7.16, 5.34, 1.82], "Al32": [5.36, 0.4, 1.62], "O65": [6.88, 9.83, 0.98], "O101": [5.57, 5.33, 0.94], "O103": [5.74, 1.57, 0.25], "Sn110": [5.19, 3.4, 0.65]}}, {"charge": "0", "unpaired_electrons": 1, "carriers": "on or beside the defect", "lowest_of_the_charges_tried_at_fermi_levels": "above 2.81 eV and below 2.96 eV", "formation_energy_in_r2scan_ev": 4.99, "bonds_of_the_added_Sn": "O at 1.96, O at 2.05, O at 2.12, O at 2.19 Å", "atoms_with_most_spin": [{"atom": "Sn110", "spin": 0.49}, {"atom": "O101", "spin": 0.14, "from_the_added_atom_angstrom": 2.1, "bonds": "Al at 1.78, Al at 1.79, Sn at 2.12 Å"}, {"atom": "O103", "spin": 0.12, "from_the_added_atom_angstrom": 2.0, "bonds": "Al at 1.79, Al at 1.87, Sn at 2.05 Å"}], "unpaired_electrons_tried_in_either_method": [1], "starts": {"HSE06": 1, "r²SCAN": 12}, "largest_force_ev_per_angstrom": 0.049, "relaxed_positions_of_atoms_that_moved_over_0.15_angstrom": {"Al32": [5.34, 0.4, 1.63], "O65": [6.88, 9.77, 1.1], "O101": [5.53, 5.4, 1.1], "O103": [5.69, 1.43, 0.2], "Sn110": [5.32, 3.44, 0.33]}}, {"charge": "−1", "unpaired_electrons": 0, "carriers": "on or beside the defect", "lowest_of_the_charges_tried_at_fermi_levels": "above 2.96 eV", "formation_energy_in_r2scan_ev": 7.15, "correction_included_in_hse06_ev": 0.01, "bonds_of_the_added_Sn": "O at 2.04, O at 2.13, O at 2.34 Å", "unpaired_electrons_tried_in_either_method": [0, 2], "starts": {"HSE06": 1, "r²SCAN": 16}, "largest_force_ev_per_angstrom": 0.013, "relaxed_positions_of_atoms_that_moved_over_0.15_angstrom": {"Al12": [8.56, 2.57, 2.81], "Al43": [8.5, 5.33, 4.7], "O50": [1.45, 4.14, 2.84], "O56": [7.14, 5.58, 3.61], "O64": [9.77, 4.64, 3.75], "O65": [6.84, 9.77, 1.11], "O98": [9.89, 2.99, 1.78], "O101": [5.54, 5.39, 1.15], "O103": [5.69, 1.43, 0.17], "Sn110": [5.54, 3.52, -0.25]}}]}